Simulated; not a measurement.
{"film": "amorphous In–Ga–Zn oxide (In:Ga:Zn = 1:2:1)", "defect": "an oxygen vacancy", "series": "Oxygen vacancies in amorphous In–Ga–Zn oxide (In:Ga:Zn = 1:2:1), from site to site", "method": "Plane-wave PAW DFT in our DFT code, at the one k-point (¼, ¼, ¼) and at the film's own fixed lattice. r²SCAN found the structures, with the middle of a smooth cutoff at 330 eV in the searches and then at 540 eV. HSE06, DD-PBE0 and HISS are single points at those structures, at 510 eV. DD-PBE0 has 1/ε∞ = 0.287 of exact exchange, by the film's calculated ε∞, and HISS is a double range-separated hybrid. An even number of electrons was relaxed without spin, and then tested for a lower magnetic state in r²SCAN, but in the hybrids only at saddles with a narrow gap. \"HSE06, relaxed\" is no single point, but has each structure converged again in HSE06. At each charge DFT relaxed starting structures about the site, and for a full shell that stayed there a learned potential proposed more. The lowest form at the site was taken, which needn't be the lowest in the cell. Where hops were searched, it then settled, step by step, into any lower minimum that it reaches with its electrons kept, either over less than 0.2 eV or, if that minimum is no hop away, by a way no higher than its lowest hop. Values are for the settled form unless they say otherwise. A vacancy lies at that O site of the perfect film which is left over when all O are matched to those by the least movement, so it can move while trapped electrons stay on some of the same metals. An ionised one often settles at another site, and its main level then includes that move. Annealing, which wasn't done, would let an ionised one find lower sites and the glass close up further about it, and so raise its levels. A formation energy has the Fermi level at the conduction edge, counts O from ½O₂ and H from ½H₂ at rest, and has Kumagai and Oba's correction for a charge's images. A level (q/q′) is the Fermi level at which those charges tie. Levels are counted from the same method's conduction edge in the perfect cell, with its atoms at rest, so a negative one is in the gap and a positive one in the band. That edge is at Γ, from a 2×2×2 mesh. Electrons that spread over more than a quarter of the atoms are the band's, and give no value. Atoms' shares and charges, lengths and harmonic wavenumbers are r²SCAN's. A free energy adds the ideal gas and three modes for each atom that comes or goes, and no other change in the film's vibrations or edges. To see whether the glass itself had relaxed, each full shell's form was undone, with any missing O put back in the best of up to 25 holes. A form one hop away wasn't, and may include such a gain. It's the end of one of the lowest few hops, and others may end lower. In, Ga and Zn count as bonded to O within 2.65, 2.35 and 2.5 Å, and to H within 2.45, 2.2 and 2.25. A bond to O is broken or made if it passes that by 0.15 Å on both sides. Coordinates are in Å from the O, the vacant site, the H or the middle of two H.", "film's_making": "The film is modelled by 8 cubic, periodic and stoichiometric cells of 171 atoms, with no surface and no hydrogen of their own. A learned potential cooled each from a melt, at 10 K/ps from 1,900 to 700 K, at no pressure. r²SCAN relaxed the cells to zero pressure, though a cube keeps a shear stress of about 1 GPa, and aged them: it put a vacancy (neutral, and +2) or a proton at each O, or a hydride beside each metal atom, relaxed, undid that and relaxed again, and kept any form that was over 0.04 eV lower with no O–O or metal–metal bond. A wider search can still find lower ones. A sputtered or ALD film isn't made so, and its structure may differ.", "known_errors": "At 34 sites r²SCAN's search was repeated with twice the effort and another seed. Of their 60 forms, 49 kept their energy within 0.05 eV. Seven came out lower, by up to 0.4 eV (about 30% of r²SCAN's gap), and four higher, by up to 0.75. Forms in five compositions were relaxed again in cells eight times as large, in r²SCAN at the lower cutoff and with no new search. Some bare vacancies then gave their electrons to the band, and fell by 0.4 to 1.5 eV (30% of r²SCAN's gap or more), so the small cell can hold forms that a film wouldn't. They were all three neutral ones whose filled level lay within 0.3 eV of the conduction edge, three of 13 from there to 0.7, and seven of nine at +1 within 0.6, but none of 13 deeper forms. With electrons kept at the defect, 39 levels moved by 0.05 eV (root mean square; 4% of that gap), and 81 formation energies by 0.06, but 20 others, in which more than five atoms move over 0.5 Å, by 0.18 (15%). At the same structures, 16 r²SCAN levels differed in VASP by 0.04 eV, and 40 formation energies by 0.07 (root mean squares; 3 and 5% of the gap). From each method's conduction edge, 29 levels lay on average 0.57 eV higher in r²SCAN than in the RPA with G₀W₀'s edge, and 0.40 higher in HSE06 (19 and 14% of G₀W₀'s gap). DD-PBE0's and HISS's differed from the RPA's by 2 and 5% of it (root mean squares), though their gaps are 17% wider. Where the ionised vacancy barely stays at its site, how far it settles depends on the search. ", "lab_check": "We found no measured thermodynamic level or formation energy of this defect in an amorphous film, so those and their trends with composition are unchecked. In crystalline ZnO, each method makes the vacancy deep, with no stable +1 charge, as is observed. Its filled level's depth there was 32% (1.0 eV) less than its absorption peak's energy in HSE06, which misses our bar of 0.8 eV, and 9 to 11% less in DD-PBE0 and HISS. With no bar set, 53 neutral vacancies' filled levels in amorphous InGaZnO₄ were compared with the mean optical depths of states in two sorts of transistor, which were put down to vacancies only by comparison with DFT. On average HSE06's were 17 and 31% too shallow, DD-PBE0's 36 and 13% too deep, and HISS's within 15%. HSE06's gap of amorphous InGaZnO₄ is 21% under measured ones, and DD-PBE0's and HISS's are 8 to 9% over.", "cell": {"atoms": "In18 Ga36 Zn18 O99", "side_Å": 12.83, "film's_density_g/cm³": 5.66}, "site": "cell 3, site 118 (InGaZn), an O that was chosen at random, apart from its cell's others", "that_O_in_the_perfect_film": {"its_metals_(and_how_many_O_each_has)": "Ga at 1.84 Å (4 O), Zn at 1.92 Å (5 O), In at 2.10 Å (6 O)", "Bader_charge_e": -1.29, "electron's_potential_energy_over_the_mean_at_O_eV": 0.4, "atoms_within_3.5_Å_xyz": "O 0.00 0.00 0.00; Ga 0.97 -0.02 -1.56; Zn -1.63 -0.40 0.94; In 0.83 1.86 0.50; O 2.21 1.27 -1.07; O 0.36 0.95 2.74; O -0.39 2.61 -1.28; O -0.62 -1.85 2.20; O -2.78 1.06 -0.52; O 1.92 -1.55 -1.79; O 0.15 0.28 -3.16; Zn 0.58 -3.07 1.27; O -3.04 -1.61 0.31; Ga 0.35 -0.78 3.38"}, "cell's_gap_eV": {"r²SCAN": 1.67, "HSE06": 2.81, "DD-PBE0": 3.88, "HISS": 3.77, "HSE06, relaxed": 2.84}, "calculated_static_permittivity_in_the_correction": 12.2, "charges": [{"charge": "+2", "starting_structures": "28", "film's_change": {"furthest_move": "O by 1.05 Å", "move_over_0.5_Å": "4 O, 4 Zn, 2 In and 3 Ga", "bonds_broken": "1 In–O, 2 Ga–O and 4 Zn–O", "bonds_made": "1 In–O, 2 Ga–O and 4 Zn–O"}, "atoms_within_3.5_Å_xyz": "Zn -1.74 -0.42 1.18; O -2.39 1.10 -0.54; Ga 1.51 0.04 -2.29; O 0.19 0.92 2.62; O -0.58 -1.77 2.16; O 1.86 -1.55 -1.53; In 1.16 2.62 -0.07; O 2.28 1.26 -1.21; O -0.12 0.54 -2.95; O -2.97 -1.55 0.23; Zn 0.64 -3.08 1.38; O -0.25 3.07 -1.60; Ga 0.40 -0.72 3.39", "formation_energy_eV": {"r²SCAN": 3.79, "HSE06": 3.99, "DD-PBE0": 4.9, "HISS": 4.94, "HSE06, relaxed": 4.05}, "of_which_the_images'_correction_in_r²SCAN_eV": 0.32}, {"charge": "+1", "starting_structures": "6, of which 1 gave electrons to the conduction band", "trapped_electrons": {"of_the_highest_filled_level": "In with 5 O has 26% (and gains 0.36 e), Zn with 4 O has 14% (and gains 0.16 e)", "closest_of_those_metals": "In–Zn at 3.29 Å, against 3.37 in the perfect film"}, "film's_change": {"furthest_move": "O by 1.03 Å", "move_over_0.5_Å": "1 O, 1 Zn and 1 Ga", "bonds_broken": "1 Ga–O and 2 Zn–O", "bonds_made": "1 Ga–O and 1 Zn–O"}, "trapped_electrons'_Kohn–Sham_level_eV": {"r²SCAN": -0.43, "HSE06": -0.89, "DD-PBE0": -1.79, "HISS": -1.36, "HSE06, relaxed": -1.02}, "formation_energy_eV": {"r²SCAN": 4.27, "HSE06": 4.37, "DD-PBE0": 4.89, "HISS": 5.18, "HSE06, relaxed": 4.41}, "of_which_the_images'_correction_in_r²SCAN_eV": 0.1}, {"charge": "0", "starting_structures": "28, of which 2 gave electrons to the conduction band", "trapped_electrons": {"of_the_highest_filled_level": "Ga with 3 O has 18% (and gains 0.60 e), In with 5 O has 12% (and gains 0.43 e), Zn with 4 O has 11% (and gains 0.22 e)", "closest_of_those_metals": "Ga–In at 2.59 Å, against 2.80 in the perfect film"}, "film's_change": {"furthest_move": "Ga by 0.22 Å"}, "atoms_within_3.5_Å_xyz": "Ga 0.82 0.00 -1.39; Zn -1.56 -0.32 0.87; In 0.76 1.72 0.53; O 2.24 1.21 -1.07; O -0.58 -1.79 2.13; O 1.78 -1.54 -1.67; O 0.39 0.92 2.75; O -0.41 2.63 -1.26; O -2.72 1.04 -0.51; O 0.08 0.31 -3.04; O -2.96 -1.59 0.29; Zn 0.59 -3.10 1.27", "trapped_electrons'_Kohn–Sham_level_eV": {"r²SCAN": -1.01, "HSE06": -1.65, "DD-PBE0": -2.59, "HISS": -2.2, "HSE06, relaxed": -1.66}, "formation_energy_eV": {"r²SCAN": 4.06, "HSE06": 3.91, "DD-PBE0": 4.0, "HISS": 4.4, "HSE06, relaxed": 3.91}}], "level_(+2/0)_from_the_conduction_edge_eV": {"r²SCAN": 0.14, "HSE06": -0.04, "DD-PBE0": -0.45, "HISS": -0.27, "HSE06, relaxed": -0.07}, "stable_charge_at_the_conduction_edge,_before_any_hop": {"r²SCAN": "+2", "HSE06": "0", "DD-PBE0": "0", "HISS": "0", "HSE06, relaxed": "0"}, "those_methods_agree_on_it": false, "levels_with_every_charge_at_the_chosen_site_eV": {"(+2/+1)": {"r²SCAN": 0.49, "HSE06": 0.38, "DD-PBE0": 0.0, "HISS": 0.24, "HSE06, relaxed": 0.35}, "(+1/0)": {"r²SCAN": -0.21, "HSE06": -0.46, "DD-PBE0": -0.89, "HISS": -0.78, "HSE06, relaxed": -0.49}}, "correlation_energy_U_there,_the_second_electron's_level_less_the_first's_eV": {"r²SCAN": -0.7, "HSE06": -0.84, "DD-PBE0": -0.89, "HISS": -1.01, "HSE06, relaxed": -0.85}, "notes": ["At charge +2, the film doesn't go back once the defect is undone, but in r²SCAN stays 0.09 eV over where it began.", "At charge +1, in r²SCAN, the highest filled level lies over the conduction edge or within 0.6 eV of it, so in a larger cell the band may take its electrons."], "note_on_the_runs": "A run of rough relaxations has up to four, with the time of all and the steps of the longest.", "run_times": ["rough r²SCAN relaxations of a search, in our DFT code, 34 runs (170 to 171 atoms): 50 to 541 s each on 8 vCPUs (AMD EPYC, Intel Xeon).", "relaxations with a learned potential, and not DFT, 2 runs (170 atoms): 4 to 7 s each on one shared H100.", "r²SCAN relaxation and single point, in our DFT code, 4 runs (170 to 171 atoms): 230 to 786 s each on 8 vCPUs (AMD EPYC, Intel Xeon).", "single points in HSE06, DD-PBE0, HISS, with the search for lower states, in our DFT code, 3 runs (170 to 171 atoms): 36 to 42 s each on one H200.", "HSE06 relaxation and single point, in our DFT code, 3 runs (170 to 171 atoms): 29 to 35 s each on one H200.", "rough r²SCAN relaxations of a search, in our DFT code, 3 runs (170 atoms): 145 to 240 s each on 4 vCPUs (AMD EPYC).", "single points in HSE06, DD-PBE0, HISS, with the search for lower states, in our DFT code (170 atoms): 3,111 s on 16 vCPUs (AMD EPYC).", "HSE06 relaxation and single point, in our DFT code (170 atoms): 1,216 s on 16 vCPUs (AMD EPYC).", "the molecule O₂ in each method, in our DFT code (2 atoms): 88 s on one H200.", "r²SCAN force constants by finite differences, in our DFT code (171 atoms): 276 s on 8 vCPUs (AMD EPYC).", "r²SCAN relaxation and single point, in our DFT code (171 atoms): 15 s on one H200.", "single points in r²SCAN, HSE06, DD-PBE0, HISS, with the search for lower states, in our DFT code (171 atoms): 118 s on one H200.", "single points in HSE06, with the search for lower states, in our DFT code (171 atoms): 37 s on one H200."]}